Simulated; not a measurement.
{"formula": "Mg4Pt2In3", "space_group": "C2/m", "property": "relaxed structure and formation energy", "method": {"name": "r²SCAN", "program": "our DFT code", "known_error": "On alloys and other crystals with few anions or none in our tests, it missed measured formation enthalpies by 0.05 eV per atom and volumes by 1.5% on average. Its competing phases and elements may have used any of our builds. Put on one zero, their energies agreed within 0.13 meV per atom in nine of ten, but about one magnetic run in fifty ended in another state."}, "notes": ["A learned potential took the relaxation's first steps, and DFT finished it. No distortion of lower symmetry was looked for, except any that an order of spins or orbitals brings, so the crystal may be unstable against one.", "The values with spin–orbit coupling rest on a further run, with no atom moved. All the others leave it out. In our tests on six compounds, our DFT code and VASP differed by 0.01 eV per atom on average in the coupling's effect on the formation energy.", "The hull is built from a list of measured and predicted phases of these elements, in the same method. Most of those were relaxed by a learned potential and then loosely by DFT, which in a few left the potential's cell as it was.", "In our tests the cohesive energies of 22 transition metals missed by 0.4 eV per atom on average, and a compound carries its elements' errors in proportion.", "The states at the Fermi level are averaged over about 0.1 eV.", "A label such as Mg1 counts that element's sites, in the structure's order.", "The formation energy is relative to hcp Mg, fcc Pt and tetragonal In.", "Our list of phases has no other structure of this formula, so none was compared."], "structure": {"cell": {"a": 14.142, "b": 4.527, "c": 5.716, "beta": 99.57}, "sites": [["Mg", "4i", 0.2119, 0, 0.1645], ["Mg", "4i", 0.4182, 0, 0.6458], ["Pt", "4i", 0.396, 0, 0.1099], ["In", "2a", 0, 0, 0], ["In", "4i", 0.1505, 0, 0.6473]], "relaxed_in": "r²SCAN", "before_relaxation": {"source": "a calculated one from the Alexandria database", "space_group": "C2/m", "cell": {"a": 14.24, "b": 4.552, "c": 5.779, "beta": 99.52}, "sites": [["Mg", "4i", 0.2108, 0, 0.1604], ["Mg", "4i", 0.4199, 0, 0.6475], ["Pt", "4i", 0.3943, 0, 0.1075], ["In", "2a", 0, 0, 0], ["In", "4i", 0.151, 0, 0.6432]]}}, "values": {"formation_energy_eV_per_atom": -0.518, "energy_above_hull_meV_per_atom": 58, "cohesive_energy_eV_per_atom": 3.34, "band_gap_eV": 0.0, "states_at_fermi_level_per_eV_per_atom": 0.25, "unenhanced_sommerfeld_coefficient_mJ_per_K2_per_mol_of_atoms": 0.6, "density_g_per_cm3": 7.66, "volume_Å3_per_atom": 20.04, "magnetic_order": "none", "formation_energy_with_spin_orbit_eV_per_atom": -0.505, "band_gap_with_spin_orbit_eV": 0.0, "states_at_fermi_level_with_spin_orbit_per_eV_per_atom": 0.25, "dimensions_of_bonding": 3, "is_polar": false, "nearest_neighbours_Å": {"Mg–Pt": 2.67, "Pt–In": 2.79}, "neighbours": {"Mg1": "3 Pt (1 at 2.67 and 2 at 3.02 Å), 5 In at 2.94 to 3.06 Å and 4 Mg (2 at 3.22 and 2 at 3.24 Å)", "Mg2": "3 Pt (1 at 2.72, 1 at 2.76 and 1 at 3.03 Å), 4 In (2 at 2.89 and 2 at 3.13 Å) and 3 Mg (1 at 3.07 and 2 at 3.22 Å)", "Pt": "6 Mg at 2.67 to 3.03 Å and 4 In (2 at 2.79 and 2 at 2.83 Å)", "In1": "4 Pt at 2.83 Å, 6 Mg (2 at 2.99 and 4 at 3.13 Å) and 2 In at 3.16 Å", "In2": "2 Pt at 2.79 Å, 6 Mg at 2.89 to 3.06 Å and 1 In at 3.16 Å"}, "shortest_distances_of_other_pairs_Å": {"Pt–Pt": 3.38}, "lowest_mixture_of_other_formulas": [{"formula": "Mg7Pt4In5", "space_group": "P-6m2", "share_of_atoms": 0.889, "formation_energy_eV_per_atom": -0.631, "structure_is_from": "our own calculations"}, {"formula": "MgIn", "space_group": "P4/mmm", "share_of_atoms": 0.111, "formation_energy_eV_per_atom": -0.136, "structure_is_from": "the Materials Project"}], "energy_above_that_mixture_meV_per_atom": 58}, "notes_on_the_results": {"notes": ["No moments survive from a start with parallel spins."]}, "run_times": {"relaxation_and_ground_state": ["The learned potential PET-MAD, first guess at the structure, which DFT may not use (9 atoms): 11 s on 4 vCPUs (Intel Xeon).", "Our DFT code, r²SCAN single point, 2 runs (9 atoms): 12 s (192 k-points, light settings) and 13 s (50 k-points, spin-polarised) on 4 vCPUs (AMD EPYC).", "Our DFT code, r²SCAN single point, 2 runs (9 atoms): 8 s (192 k-points, spin-polarised, light settings) and 11 s (540 k-points) on 16 vCPUs (AMD EPYC).", "Our DFT code, r²SCAN relaxation (9 atoms, 200 k-points, 6 steps): 13 s on 16 vCPUs (AMD EPYC).", "Our DFT code, r²SCAN single point with band energies (9 atoms, 270 k-points, bands at 314 k-points): 13 s on 16 vCPUs (AMD EPYC).", "Our DFT code, r²SCAN single point with density of states (9 atoms, 135 k-points, 1,080-point k-mesh for the density of states): 10 s on 16 vCPUs (AMD EPYC).", "Our DFT code, r²SCAN+SOC single point with density of states (9 atoms, 135 k-points, 1,080-point k-mesh for the density of states): 37 s on 16 vCPUs (AMD EPYC).", "Together these used 27 vCPU-minutes."]}}